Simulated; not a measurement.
{"formula": "ZnMn3O7", "space_group": "R-3", "property": "magnetic ground state among collinear orders", "method": {"name": "r²SCAN+U+rVV10 (U = 1.7 eV on Mn)", "program": "dft", "known_error": "On oxides and halides with a U in our tests, it told rightly whether a magnet has a net moment or is an antiferromagnet in 158 of 184, missed measured ordered moments by 0.3 μB on average, and gave an order to 10 of 11 that really have none. Its competing phases and elements may have used any of our builds. Put on one zero, their energies agreed within 0.13 meV per atom in nine of ten, but about one magnetic run in fifty ended in another state."}, "notes": ["The moments are spins alone, and a site's is that within a sphere whose radius is about 0.4 of its atom's shortest bond.", "A label such as O1 counts that element's sites, in the structure's order.", "A crystal with this formula and space group has been made, but this one began from another, predicted structure, and needn't have the same arrangement of atoms.", "In our tests on oxides, the gap in r²SCAN with a U missed measured ones by 0.5 eV on average, and was about as often too wide as too narrow."], "caution": "Some of these results are doubtful; see the notes after them.", "values": {"magnetic_order": "ferromagnetic", "kind_of_order_is_decided_in_this_method": true, "net_moment_μB_per_formula_unit": 9.0, "magnetisation_T": 0.91, "site_moments_μB": {"Mn": 2.61, "O1": -0.04}, "list_of_orders": [{"order": "parallel spins", "energy_meV_per_magnetic_atom": 0}, {"order": "spins opposed in none of the Mn–Mn pairs at 2.82 Å, none at 2.86 Å, none at 4.87 Å and all at 4.93 Å", "energy_meV_per_magnetic_atom": 0.6}, {"order": "spins opposed in 1/3 of the Mn–Mn pairs at 2.82 Å, 1/3 at 2.86 Å, 2/3 at 4.87 Å and 1/3 at 4.93 Å", "energy_meV_per_magnetic_atom": 8.0}, {"order": "spins opposed in 1/3 of the Mn–Mn pairs at 2.82 Å, 1/3 at 2.86 Å, 1/3 at 4.87 Å and 1/3 at 4.93 Å", "energy_meV_per_magnetic_atom": 8.9}, {"order": "spins opposed in all of the Mn–Mn pairs at 2.82 Å, 1/3 at 2.86 Å, none at 4.87 Å and 1/3 at 4.93 Å", "energy_meV_per_magnetic_atom": 21}]}, "structure": {"cell": {"a": 7.547, "c": 14.066}, "sites": [["Zn", "6c", 0, 0, 0.1266], ["Mn", "18f", 0.0493, 0.2443, 0.6647], ["O", "6c", 0, 0, 0.2646], ["O", "18f", 0.0448, 0.2386, 0.4017], ["O", "18f", 0.0542, 0.2594, 0.9268]], "relaxed_in": "r²SCAN+U+rVV10 (U = 1.7 eV on Mn)", "starting_structure": "a calculated one from the Materials Project"}, "ground_state": {"method": "r²SCAN+U+rVV10", "program": "dft", "energy_above_hull_meV_per_atom": 31}, "notes_on_the_results": {"notes": ["By their coarse meshes of k-points, the list's energies can be several meV off.", "The crystal's relaxation moved far from the starting structure.", "The crystal's strongest bonds, judged by their lengths, formed layers before its relaxation, and now form a three-dimensional network.", "This is the lowest state found from 20 collinear starts. The list's distances and energies, per Mn, are from rougher runs with fewer k-points, on the structure relaxed from parallel spins. With the full k-points, and relaxed only where that promised a gain, the best other state lies 0.6 meV per Mn higher. The list leaves out further states, from +9.4 up."]}}